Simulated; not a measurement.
{"film": "amorphous In–Ga–Zn oxide (In:Ga:Zn = 3:1:1)", "defect": "an oxygen vacancy", "method": "Plane-wave PAW DFT in VASP 6.6.1, with the potentials In_d, Ga_d_GW, Zn, O and H, at 450 eV, in a periodic amorphous cell of about 72 metal atoms, made self-consistent at the one k-point (¼, ¼, ¼). Each run begins with a rough one in PBEsol, which in a charged cell gives a BRMIX warning, as it starts from neutral atoms. Every run is a single point at a structure that r²SCAN relaxed in our DFT code, in a cell that a learned potential had quenched. A defect's structure is a minimum from a search about one site. It needn't be the lowest there, nor its charge the stable one. The cell has one defect for about 100 O, and a uniform background cancels any charge. Its O are matched to the perfect film's by the least movement, which also names any vacant site, and a distance from the defect is from the nearest of that site and its H. The O K edge is the absorption of X-rays by one O's 1s electron, in the dipole approximation, as the mean of three polarisations. The cell is made self-consistent, without spin, with a whole 1s electron or half of one taken from that O and from the cell, in the meta-GGA r²SCAN or LAK. With that density held, the empty levels are found at four special k-points. A line's energy is its level, plus the cost in total energy of the whole hole in the same functional, plus one constant for each method, which puts crystalline ZnO's highest peak at 537.6 eV, the median of seven published spectra, which span 1.1 eV. Lines are Gaussians, 1 eV wide at half height, and there are no vibrations or excitations of a second electron. Everything is for 528 to 548 eV. The edge is where the cross-section first reaches 0.25 Mb, the mean energy is weighted by it, and a peak is a maximum that stands out by 3% of the highest. An initial-state shift is the depth of r²SCAN's 1s level with no hole, less the mean in the perfect cell. For that, the levels of the half of the atoms that lie furthest from the defect are aligned with the perfect cell's. The O is the hydroxyl's, or at a vacancy the one within 4 Å whose level the vacancy changes most, up or down. It's compared with the O at the same site of the perfect film. A film's spectrum would be the mean over all its O. In, Ga and Zn count as bonded to O within 2.65, 2.35 and 2.5 Å, and to H within 2.45, 2.2 and 2.25, and H to O within 1.3.", "film's_making": "The film is modelled by 8 cubic, periodic and stoichiometric cells of 168 atoms, with no surface and no hydrogen of their own. A learned potential cooled each from a melt, at 10 K/ps from 1,900 to 700 K, at no pressure. r²SCAN relaxed the cells to zero pressure, though a cube keeps a shear stress of about 1 GPa, and aged them: it put a vacancy (neutral, and +2) or a proton at each O, or a hydride beside each metal atom, relaxed, undid that and relaxed again, and kept any form that was over 0.04 eV lower with no O–O or metal–metal bond. A wider search can still find lower ones. A sputtered or ALD film isn't made so, and its structure may differ.", "known_errors": "At three sites in r²SCAN with a whole hole, a 3×3×3 mesh in place of the four k-points changed the cross-section by 1% on average, and moved the edge and peaks by at most 0.1 eV, though a faint peak can come or go. No larger cell was tried, and no second code has repeated a spectrum.", "lab_check": "Six measured peaks of crystalline β-Ga₂O₃, In₂O₃ and Mg(OH)₂ were compared with our nearest ones. On the scale that we had fixed beforehand, from the highest peaks of ZnO and MgO, r²SCAN's with a whole hole were 1.0 eV off on average, or 30% of the peaks' spacing, which misses our bar of 15%. That matched different peaks of MgO, so after seeing the spectra we set the scale here on ZnO alone. On it the miss is 0.5 eV (15%) with a whole hole in either functional, which is no fresh test. Half a hole does as well on the oxides, but gives no separate first peak in the hydroxide. The heights weren't checked, and we found no measured spectrum of a film like these or of a defect.", "series": "O K edges: oxygen vacancies in amorphous In–Ga–Zn oxide (In:Ga:Zn = 3:1:1)", "cell": {"name": "cell 1, site 127, from a later search", "atoms_with_no_defect": "In42 Ga14 Zn14 O98", "side_Å": 13.01, "film's_density_g/cm³": 6.27}, "charge": "0", "metals_about_the_vacant_site_in_the_perfect_film": "InGa2", "atoms_within_4_Å_of_the_defect_or_described_below,_by_their_numbers_in_this_cell,_xyz_in_Å": "the vacant site: 0.00 0.00 0.00; In 5: -0.41 -1.47 0.01; Ga 46: 1.56 0.30 0.04; O 127: 0.81 2.06 -0.80; Ga 51: -0.67 1.52 -1.78; O 120: -2.21 1.15 -0.89; Zn 60: -2.30 0.85 1.03; O 148: -2.36 -1.11 0.80; O 160: -0.02 0.17 -2.83; O 115: -0.91 1.88 1.94; O 126: 1.97 1.41 1.53; O 139: 2.45 -1.61 0.72; O 90: 2.78 0.05 -1.39; O 81: -1.56 -2.12 -1.71; In 15: 0.50 3.19 1.03; In 13: 0.49 1.09 3.27; In 16: -3.24 -0.70 -1.20; O 163: 0.03 -3.56 0.17; O 94: 1.55 -0.72 3.57; In 17: 1.98 0.16 -3.44", "O": "atom 127", "is": "the most changed O within 4 Å", "neighbours_(and_how_many_O_each_metal_has)": "Ga at 1.86 Å (4 O), Ga at 2.09 Å (4 O), In at 2.17 Å (6 O), In at 2.33 Å (6 O)", "from_the_defect_Å": 2.36, "in_the_perfect_film": "Ga at 1.91 Å (5 O), Ga at 2.08 Å (5 O), In at 2.18 Å (6 O), In at 2.19 Å (6 O)", "moved_from_there_Å": 0.18, "initial-state_shift_in_r²SCAN_eV": 0.57, "of_which_the_change_from_the_perfect_film_eV": 0.37, "absorption_in_the_perfect_film": {"cross-section_in_Mb_at_every_0.5_eV_from_528_eV": {"r²SCAN, whole hole": "0.00 0.00 0.00 0.00 0.00 0.00 0.02 0.05 0.13 0.24 0.38 0.63 1.03 1.22 1.10 0.86 0.60 0.54 0.70 0.86 0.90 0.98 1.05 0.99 0.90 0.75 0.57 0.45 0.37 0.32 0.31 0.30 0.25 0.22 0.22 0.23 0.25 0.26 0.27 0.27 0.28", "r²SCAN, half a hole": "0.00 0.00 0.00 0.00 0.00 0.02 0.05 0.10 0.17 0.24 0.35 0.58 0.90 1.12 1.12 0.89 0.65 0.66 0.81 0.90 0.99 1.12 1.20 1.24 1.26 1.11 0.85 0.67 0.53 0.45 0.42 0.36 0.31 0.28 0.27 0.28 0.30 0.31 0.30 0.31 0.32", "LAK, whole hole": "0.00 0.00 0.00 0.00 0.00 0.00 0.02 0.06 0.13 0.23 0.36 0.60 1.00 1.21 1.10 0.85 0.58 0.51 0.67 0.82 0.85 0.93 1.00 0.94 0.87 0.75 0.58 0.45 0.38 0.33 0.31 0.29 0.25 0.22 0.21 0.22 0.24 0.26 0.27 0.27 0.28"}, "peaks_in_eV_(and_Mb)": {"r²SCAN, whole hole": "534.5 (1.22), 539.0 (1.05)", "r²SCAN, half a hole": "534.7 (1.15), 539.8 (1.26)", "LAK, whole hole": "534.5 (1.21), 539.0 (1.00)"}, "edge_eV": {"r²SCAN, whole hole": 532.55, "r²SCAN, half a hole": 532.56, "LAK, whole hole": 532.59}, "mean_energy_eV": {"r²SCAN, whole hole": 538.48, "r²SCAN, half a hole": 538.83, "LAK, whole hole": 538.49}}, "absorption_with_the_defect": {"cross-section_in_Mb_at_every_0.5_eV_from_528_eV": {"r²SCAN, whole hole": "0.00 0.00 0.00 0.00 0.00 0.00 0.02 0.06 0.12 0.27 0.51 0.78 1.07 1.17 0.95 0.76 0.69 0.70 0.78 0.89 1.04 1.09 1.03 0.90 0.69 0.53 0.45 0.40 0.35 0.30 0.27 0.24 0.21 0.19 0.19 0.20 0.21 0.23 0.25 0.25 0.26", "r²SCAN, half a hole": "0.00 0.00 0.00 0.00 0.01 0.03 0.06 0.10 0.19 0.32 0.47 0.71 1.00 1.10 0.95 0.80 0.76 0.76 0.85 1.03 1.21 1.33 1.38 1.24 0.98 0.79 0.67 0.56 0.47 0.39 0.33 0.29 0.26 0.24 0.24 0.24 0.26 0.27 0.27 0.27 0.28", "LAK, whole hole": "0.00 0.00 0.00 0.00 0.00 0.01 0.03 0.06 0.13 0.28 0.49 0.75 1.04 1.16 0.94 0.75 0.68 0.67 0.73 0.85 0.98 1.03 0.99 0.86 0.67 0.53 0.45 0.40 0.35 0.30 0.26 0.23 0.20 0.19 0.19 0.19 0.21 0.23 0.24 0.25 0.26"}, "peaks_in_eV_(and_Mb)": {"r²SCAN, whole hole": "534.4 (1.18), 538.4 (1.09)", "r²SCAN, half a hole": "534.4 (1.10), 538.9 (1.39)", "LAK, whole hole": "534.4 (1.16), 538.4 (1.03)"}, "edge_eV": {"r²SCAN, whole hole": 532.44, "r²SCAN, half a hole": 532.25, "LAK, whole hole": 532.41}, "mean_energy_eV": {"r²SCAN, whole hole": 538.17, "r²SCAN, half a hole": 538.47, "LAK, whole hole": 538.18}}, "change_from_the_perfect_film_eV": {"edge": {"r²SCAN, whole hole": -0.11, "r²SCAN, half a hole": -0.31, "LAK, whole hole": -0.17}, "mean energy": {"r²SCAN, whole hole": -0.31, "r²SCAN, half a hole": -0.36, "LAK, whole hole": -0.32}}, "run_times": ["r²SCAN ground state, with core levels and field gradients, in VASP, 2 runs (167 to 168 atoms): 529 to 699 s each on 16 vCPUs (Intel Xeon).", "r²SCAN single point with a core hole, and its absorption at that density, in VASP, 2 runs (167 to 168 atoms): 2,357 to 2,434 s each on 16 vCPUs (AMD EPYC, Intel Xeon).", "r²SCAN single point with half a core hole, and its absorption at that density, in VASP, 2 runs (167 to 168 atoms): 1,431 to 2,159 s each on 16 vCPUs (AMD EPYC, Intel Xeon).", "LAK single point with a core hole, and its absorption at that density, in VASP, 2 runs (167 to 168 atoms): 1,725 to 2,782 s each on 16 vCPUs (AMD EPYC, Intel Xeon).", "LAK ground state, with core levels and field gradients, in VASP, 2 runs (167 to 168 atoms): 913 to 1,040 s each on 16 vCPUs (AMD EPYC, Intel Xeon)."]}